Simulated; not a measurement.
{"formula": "Li2PbCdF8", "space_group": "Cmmm", "property": "spin–orbit splittings at the band edges", "method": {"name": "r²SCAN with spin–orbit coupling", "program": "dft", "known_error": "In our tests on 11 semiconductors with no atom heavier than tellurium, r²SCAN's split-off energies were typically 5% under the measured ones (in Carrier and Wei, arXiv:cond-mat/0403409), while its gaps are usually too narrow, and its spin splittings have had only one test against measurement (Sakano et al., arXiv:1205.3005)."}, "notes": ["The bands, and so the gap, were made self-consistent with spin–orbit coupling, with no atom moved.", "The crystal has an inversion, which with time reversal keeps every level twofold, so no band's spins are split.", "Coordinates of k are in the reciprocal axes of the conventional cell.", "The remaining notes are on the crystal's structure and ground state.", "The gap of a halide in r²SCAN is typically 25 to 35% too narrow, by our tests."], "values": {"r²SCAN_gap_without_the_coupling_eV": 2.65, "r²SCAN_gap_with_the_coupling_eV": 2.67, "valence_top_at": "near k = (0, 0.5, 0.5)", "conduction_bottom_at": "Γ", "valence_spin_splitting_meV": 0, "valence_spin_splitting_coefficient_α_eV_Å": 0, "conduction_spin_splitting_meV": 0, "conduction_spin_splitting_coefficient_α_eV_Å": 0}, "structure": {"cell": {"a": 6.506, "b": 6.797, "c": 6.981}, "sites": [["Li", "4k", 0, 0, 0.2952], ["Pb", "2b", 0.5, 0, 0], ["Cd", "2c", 0.5, 0, 0.5], ["F", "4i", 0, 0.2014, 0], ["F", "4j", 0, 0.1887, 0.5], ["F", "8o", 0.291, 0, 0.2312]], "relaxed_in": "r²SCAN", "starting_structure": "a calculated one from the Alexandria database"}, "ground_state": {"method": "r²SCAN", "program": "dft", "energy_above_hull_meV_per_atom": 73, "magnetic_order": "none"}, "notes_on_the_results": {"notes": ["Without the coupling, neither edge is a threefold level that lies clear of the other bands, so no split-off energy is given."]}, "run_times": {"this_property": ["r²SCAN+SOC single point with band energies (12 atoms, 72 k-points, with a search for the band edges over many further k-points): 10 s on 16 vCPUs (Intel Xeon)."]}}